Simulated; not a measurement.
{"formula": "CoFeSb4O12", "space_group": "Cmmm", "property": "magnetic ordering temperature, exchange couplings and magnons", "method": {"name": "r²SCAN+U (U = 2.3 eV on Co and 2.5 eV on Fe) fit to collinear orders' energies, with a classical Monte Carlo", "program": "The DFT code and UppASD 6.0.2", "known_error": "On oxides and fluorides with a U it was mostly too low, and came within a quarter of the measured ordering temperature for 7 of 9 in our first test but only 1 of 11 in a second, where it gave 0.1 to 2 times the measured one, and it was far too high for a ferromagnetic iodide."}, "notes": ["These values belong to the calculated collinear order, which may well not be the real one, and another order would have others.", "The couplings are from the energies of collinear orders, with the relaxed crystal held. 15 runs were made, in cells of up to 36 atoms. The k-meshes have 54 to 108 points.", "The model leaves out anisotropy, which can hold a collinear order against a small gain.", "The Curie–Weiss temperature is much rougher than an ordering temperature, and can have the wrong sign where couplings compete.", "A coupling's neighbours are the number of such pairs that an atom of its first site has, on average.", "With a U the couplings and magnons may still be too strong. Classical spins order too low, which can hide that in the temperature.", "The values leave out spin–orbit coupling.", "The remaining notes are on the crystal's structure and ground state.", "In our tests on oxides, the gap in r²SCAN with a U missed measured ones by 0.5 eV on average, and was about as often too wide as too narrow.", "r²SCAN+U can choose the wrong magnetic order, or give one to a crystal that really has none."], "caution": "Some of these results are doubtful; see the notes after them.", "structure": {"cell": {"a": 6.613, "b": 6.622, "c": 9.358}, "sites": [["Co", "2a", 0, 0, 0], ["Fe", "2c", 0.5, 0, 0.5], ["Sb", "4k", 0, 0, 0.3315], ["Sb", "4l", 0, 0.5, 0.167], ["O", "4g", 0.3104, 0, 0], ["O", "4j", 0, 0.188, 0.5], ["O", "8n", 0, 0.1992, 0.1731], ["O", "8o", 0.3003, 0, 0.3251]], "relaxed_in": "r²SCAN+U (U = 2.3 eV on Co and 2.5 eV on Fe)", "starting_structure": "a guess, made by putting other elements into another crystal's structure, and relaxing or resizing it with learned potentials"}, "values": {"neel_temperature_K": null, "mean_field_temperature_K": null, "curie_weiss_temperature_K": -13, "model_keeps_the_order": false, "magnon_bandwidth_meV": null, "mean_spins_with_what_they_induce_μB": {"Co": 3.0, "Fe": 4.0}, "chief_couplings": [{"pair": "Fe–Fe", "distance_Å": 4.68, "neighbours": 4, "spins": "half opposed", "J_meV": -0.02}, {"pair": "Fe–Fe", "distance_Å": 6.61, "neighbours": 2, "spins": "opposed", "J_meV": -2.46}, {"pair": "Co–Fe", "distance_Å": 5.73, "neighbours": 4, "spins": "half opposed", "J_meV": 0.33}, {"pair": "Co–Fe", "distance_Å": 5.73, "neighbours": 4, "spins": "half opposed", "J_meV": 0.08}, {"pair": "Co–Co", "distance_Å": 6.61, "neighbours": 2, "spins": "opposed", "J_meV": -2.2}, {"pair": "Co–Co", "distance_Å": 9.36, "neighbours": 2, "spins": "parallel", "J_meV": -0.06}]}, "ground_state": {"method": "r²SCAN+U", "program": "dft", "energy_above_hull_meV_per_atom": 0, "magnetic_order": "antiferromagnetic"}, "notes_on_the_results": {"notes": ["They are fitted to E = −Σ J e·e over pairs of unit vectors, so a positive J favours parallel spins. There are 7 couplings, out to 9.4 Å, which take in those of longer bonds. Of the couplings, 1 is too small to tell from none, and taken as none. The fit has no separate term for 7 bonds within that reach, the shortest at 6.62 Å, so their couplings are either missing or taken in by others. The fit misses the energies by 0.01 meV per spin, where those energies span 5.5 meV per spin.", "All of one atom's couplings add up to: Co +4.27, Fe +4.92 meV. In such a sum each counts as positive where it favours this order. In the model, parallel spins lie 3.9 meV per spin above this order, with the structure held.", "Cooled in UppASD, the model ends in a spiral or canted state, 0.65 meV per spin below this order. That gain is 22.1% of the cooled state's energy. In that state the Co–Fe pairs at 5.73 Å that are opposed in this order have a mean cosine of +0.50, and the Co–Fe pairs at 5.73 Å that are parallel in this order have a mean cosine of +0.50.", "In a classical Monte Carlo (UppASD) the cooled state orders at 12 K, against 23 K in mean field. Since that state isn't the collinear order that was calculated, neither of its temperatures is given as a value.", "With the same couplings, quantum spins that all had one S would have mean-field and Curie–Weiss temperatures (S + 1)/S times as large as these classical ones. But the model's moments differ in size, and if the real spins do too, no such factor holds.", "The remaining notes are on the crystal's structure and ground state.", "The ground state's band edges weren't searched for again with spin–orbit coupling, so its gap with that may be too wide."]}, "run_times": {"this_property": ["r²SCAN+U single point, 13 runs (36 atoms, spin-polarised): from 16 s to 28 s (both of those: 54 k-points) on 16 vCPUs (AMD EPYC), summing to 4.7 min.", "r²SCAN+U single point, 2 runs (18 atoms, 108 k-points, spin-polarised): 23 to 29 s each on 4 vCPUs (AMD EPYC).", "UppASD, classical Heisenberg Monte Carlo temperature scan with the model's ground state (4 spins and 26 couplings per cell, supercells of some thousands of spins): 30 s on 16 vCPUs (AMD EPYC).", "Together these used 87 vCPU-minutes."]}}